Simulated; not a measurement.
{"formula": "TlTbP2Se6", "space_group": "P2_1", "property": "Bader charges", "method": {"name": "r²SCAN+rVV10, with Bader's analysis of the density", "program": "our DFT code", "known_error": "In our tests on ten compounds of lanthanides with 4f in the core, our DFT code's charge on the lanthanide was 0.03 to 0.08 e higher than VASP's, and no other element's differed by more."}, "notes": ["Sites are numbered by element in the order of the structure's list, and are given only where an element's atoms differ by 0.05 e or more.", "A Bader charge is not an oxidation state: in a salt it's usually smaller, and in an alloy it also counts how the atoms share the space.", "Our own script averages the atoms' charges, and gives any maximum of the density on a bond between two like atoms of a non-metal or metalloid to those atoms.", "The values leave out spin–orbit coupling.", "The remaining notes are on the crystal's structure and ground state.", "Tb is calculated as trivalent, with its 4f electrons held in the core, so their moment and levels are left out. Its PAW file is pslibrary's, regenerated with an added f projector that was set by agreement with VASP.", "The gap in r²SCAN+rVV10 is typically 20 to 30% too narrow, by our tests.", "The ground state's values with spin–orbit coupling are our DFT code's without it, plus the changes that VASP finds in r²SCAN, since our DFT code can't add it with our PAW files that hold 4f electrons in the core."], "structure": {"cell": {"a": 6.761, "b": 7.54, "c": 10.163, "beta": 90.83}, "sites": [["Tl", "2a", 0.1824, 0, 0.4916], ["Tb", "2a", 0.2862, 0.7779, 0.9981], ["P", "2a", 0.1865, 0.2865, 0.8225], ["P", "2a", 0.3125, 0.5065, 0.7012], ["Se", "2a", 0.0917, 0.6915, 0.2601], ["Se", "2a", 0.0993, 0.7178, 0.7297], ["Se", "2a", 0.129, 0.4113, 0.0164], ["Se", "2a", 0.3517, 0.411, 0.5057], ["Se", "2a", 0.425, 0.0859, 0.8275], ["Se", "2a", 0.4267, 0.0875, 0.1752]], "relaxed_in": "r²SCAN+rVV10", "starting_structure": "a calculated one from the Materials Project"}, "values": {"mean_charges_e": {"Tl": 0.6, "Tb": 1.89, "P": 0.42, "Se": -0.55}, "charges_of_unlike_sites_e": {"P1": 0.39, "P2": 0.45, "Se1": -0.49, "Se2": -0.52, "Se3": -0.61, "Se4": -0.44, "Se5": -0.63, "Se6": -0.63}, "mean_basin_volumes_Å3": {"Tl": 29.6, "Tb": 17.2, "P": 14.7, "Se": 30.5}}, "ground_state": {"method": "r²SCAN+rVV10", "program": "our DFT code", "energy_above_hull_meV_per_atom": 0, "magnetic_order_without_4f_moments": "none"}, "run_times": {"this_property": ["Our DFT code, r²SCAN+rVV10 single point with Bader charges (20 atoms, 72 k-points): 37 s on 16 vCPUs (AMD EPYC)."]}}